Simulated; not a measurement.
{"material": "amorphous SiO₂/largely crystalline HfO₂ with an oxide layer of 75% Tb and 25% Ca", "family": "dipole layers between amorphous silica and largely crystalline hafnia", "design": {"dopant": "Tb", "codopant": "Ca", "share": 25}, "added_cations_1e14_per_cm2": {"Ca": 1.81, "Tb": 5.44}, "method": "Learned potentials made this structure. NEP89 quenched the two films, and PET-MAD relaxed them, and then, with every mass set to 25 u, melted the middle of the stack at 5000 K, held it at 3200 K for 4.5 ps, cooled it to 1400 K in 9 ps and then to 100 K, and relaxed it. r²SCAN in our DFT code at 500 eV (PAW, Γ point, dipole correction) then relaxed it for up to 12 steps, towards 0.12 eV/Å. Atoms tagged 0 stayed where the potentials put them, and those tagged 2 moved as one body. The undoped stacks' and crystalline oxides' values were calculated beforehand in our DFT code, with the same PAW files. A threshold shift is the vacuum step of a blank, which is the same stack with a layer of HfO₂, less this stack's. The learned potential is poor for open 4f shells, so it melted Y in place of Tb, and only the DFT relaxation tells the two apart. There Tb is trivalent, with its 4f electrons held in the core, so their levels are left out of the gap.", "check_against_measurements": "This method missed its check: for six elements, differences between mean shifts were 0.32 V off, where 0.25 was allowed and predicting no change gives 0.44. That supports a large change's direction, and not its size. The other quantities are unchecked. No measured shift was compared for Ca. No measured shift was compared for Tb.", "limits": "There is no silicon channel, gate metal or fixed charge, and the layer was put at the interface by hand. The potentials have no explicit long-range electrostatics. PET-MAD's energies favour large dipoles more than r²SCAN's do, so it probably exaggerates differences between layers. The slab's free faces can set its gap. The melt's height is fixed by an assumed volume for each oxide, which the added thickness mostly repeats.", "note": "This is one small glass. Its step scatters from glass to glass by 0.6 to 1.2 V, depending on the layer, so only the mean of many is a prediction. A state's shares are as our DFT code divides it among the atoms, and another division would give other shares.", "caution": "Some of these results are doubtful; see the notes after them.", "zero_of_the_shifts": "The blank only adds HfO₂ to HfO₂, which should shift nothing, yet its vacuum step lies 0.26 ± 0.05 V from that of the stack with no layer, for an unknown cause. So the zero of these shifts is unsure by about that much, and those from the blank were mostly more negative than the measured ones.", "threshold_shift_of_all_cells_V": {"mean": -0.544, "standard_error": 0.074, "cells": 127, "mean_from_the_stack_with_no_layer": -0.282}, "r2SCAN": {"vacuum_step_hafnia_less_silica_eV": 0.473, "slab_gap_eV": 2.693, "highest_filled_state_shares": {"Si": 0.0, "O": 0.94, "Hf": 0.02, "Ca": 0.01, "Tb": 0.03}, "lowest_empty_state_shares": {"Si": 0.41, "O": 0.56, "Hf": 0.0, "Ca": 0.01, "Tb": 0.02}, "threshold_shift_V": -1.952, "largest_force_left_eV_per_angstrom": 0.107, "dopants": {"Ca": {"effective_coordination_number": 4.33, "oxygen_bond_angstrom": 2.283, "share_of_its_oxygens_on_Si": 0.9, "share_of_its_oxygens_on_Hf": 0.1}, "Tb": {"effective_coordination_number": 5.18, "oxygen_bond_angstrom": 2.283, "share_of_its_oxygens_on_Si": 0.52, "share_of_its_oxygens_on_Hf": 0.52}}, "Si_O_Si_bridges": 40, "oxygens_on_one_Si": 16, "O_O_bonds": 0}, "structure_from_the_learned_potentials": {"cell_angstrom": [10.5, 10.5, 29.0], "elements": "Si O Si O O O O O O Si O O Si O O O Si O O O Si O O O Si O O O O O Si O Si Si Si Si Si Si O O O O O Si Si O O O Si O O Si O Si Si O O Si O Si O O O O Si O O O O O Si O O Hf O O O O O O O O Hf Hf O Hf O O Hf O O O O O O O O O Hf Hf Hf Hf Hf Hf Hf O Hf O O O O O Hf Hf Hf Hf O O O Hf O O O Hf O O O Hf O O O O O Hf Hf O O O O Hf O Hf O O Ca Tb Tb O O Tb Tb O O O O O Ca Tb O Tb O O O", "tags": "0010100110000100011111110000010100001110001101101101011001100100011011102112212211121121212121122212121112211112112122112222112222121221121212211111111111111111111", "positions_angstrom": [[4.132, 8.754, 5.914], [2.688, 8.373, 5.212], [1.535, 1.498, 14.984], [7.721, 10.191, 6.275], [7.284, 10.205, 10.849], [3.812, 10.216, 6.522], [1.936, 1.716, 6.032], [5.893, 4.874, 13.688], [0.272, 3.322, 18.173], [5.612, 3.394, 6.626], [0.353, 2.418, 8.122], [10.269, 0.332, 6.628], [8.254, 7.881, 8.449], [9.155, 2.683, 10.305], [8.756, 3.938, 7.884], [3.432, 5.638, 8.332], [9.342, 2.672, 8.715], [2.107, 9.939, 10.115], [10.132, 7.515, 14.278], [7.901, 4.856, 10.848], [1.722, 8.577, 11.084], [5.365, 3.473, 11.338], [10.116, 4.182, 12.367], [1.453, 7.237, 10.133], [0.407, 1.832, 6.584], [3.043, 1.366, 8.302], [9.001, 9.326, 8.432], [4.945, 4.82, 6.202], [0.233, 7.231, 5.533], [4.896, 8.542, 15.209], [9.237, 6.753, 5.972], [3.887, 7.617, 9.674], [8.638, 3.799, 6.257], [2.546, 6.866, 8.957], [3.883, 5.871, 6.777], [1.753, 7.31, 6.059], [9.683, 8.684, 13.239], [8.751, 3.75, 11.58], [0.521, 8.802, 12.117], [9.83, 2.774, 5.756], [2.514, 5.866, 5.882], [5.71, 3.415, 8.23], [1.334, 4.801, 14.474], [2.943, 4.878, 14.416], [7.04, 8.724, 6.056], [4.57, 5.904, 11.518], [5.242, 3.568, 17.718], [8.46, 1.379, 8.238], [4.893, 4.525, 12.462], [0.577, 2.345, 13.957], [4.424, 7.41, 6.802], [7.317, 8.649, 11.194], [5.634, 8.903, 5.252], [4.368, 7.499, 11.255], [0.097, 3.899, 13.91], [9.16, 6.843, 7.595], [8.917, 5.226, 5.544], [3.244, 0.48, 9.643], [7.752, 7.6, 9.945], [3.354, 1.25, 6.733], [6.888, 8.104, 7.577], [8.362, 8.283, 12.373], [7.098, 3.296, 5.96], [4.581, 2.198, 6.222], [8.854, 0.055, 7.388], [9.37, 4.365, 14.871], [4.545, 0.705, 10.43], [1.863, 7.658, 7.679], [5.777, 8.185, 11.559], [3.074, 8.244, 11.984], [3.886, 3.055, 16.598], [8.114, 7.74, 5.309], [9.149, 1.519, 23.734], [6.49, 1.559, 17.699], [8.004, 4.968, 20.104], [6.34, 1.517, 23.784], [9.15, 5.022, 23.731], [7.784, 3.211, 18.222], [1.41, 3.268, 21.972], [3.905, 8.518, 23.735], [5.341, 8.546, 19.776], [8.002, 8.549, 20.0], [1.552, 8.475, 18.298], [10.444, 10.266, 23.36], [7.129, 5.265, 16.18], [4.154, 3.26, 19.668], [3.9, 1.524, 23.73], [2.715, 6.651, 18.301], [7.777, 1.519, 22.261], [5.525, 6.842, 17.844], [3.941, 6.767, 21.775], [2.778, 10.408, 18.16], [9.156, 8.52, 23.734], [0.043, 8.407, 19.819], [0.186, 6.572, 17.823], [3.897, 5.022, 23.735], [6.339, 5.017, 23.785], [3.935, 3.275, 21.775], [6.761, 5.024, 18.317], [5.194, 6.768, 23.361], [6.883, 8.558, 18.193], [2.529, 5.019, 22.259], [9.252, 3.191, 19.67], [9.426, 6.757, 19.688], [4.234, 6.845, 19.607], [6.66, 3.269, 21.971], [10.447, 6.768, 23.356], [8.068, 6.65, 18.21], [2.274, 0.163, 14.475], [8.106, 1.515, 20.22], [0.048, 5.067, 19.994], [9.186, 3.267, 21.777], [1.409, 4.995, 18.57], [1.3, 1.458, 18.32], [7.777, 5.019, 22.26], [4.21, 10.292, 19.617], [9.189, 10.267, 21.777], [1.09, 5.019, 23.782], [8.053, 8.478, 16.442], [9.315, 10.274, 19.68], [1.09, 1.517, 23.788], [6.346, 8.52, 23.786], [6.663, 10.267, 21.969], [5.19, 3.269, 23.358], [7.572, 1.629, 15.949], [5.288, 5.054, 19.792], [6.665, 6.77, 21.974], [5.197, 10.267, 23.359], [1.413, 10.269, 21.972], [3.94, 10.265, 21.778], [2.817, 8.575, 20.038], [9.19, 6.77, 21.774], [2.847, 3.169, 17.966], [2.532, 8.52, 22.261], [2.526, 1.519, 22.261], [2.777, 1.598, 20.096], [2.732, 4.84, 20.118], [1.416, 6.77, 21.967], [7.938, 10.498, 18.147], [10.44, 3.267, 23.361], [0.128, 10.137, 18.072], [7.782, 8.519, 22.262], [1.097, 8.517, 23.784], [0.602, 1.236, 16.306], [1.99, 8.225, 14.281], [7.4, 3.493, 14.729], [9.133, 10.498, 16.106], [2.078, 8.596, 16.426], [7.836, 2.753, 12.523], [3.833, 10.07, 16.084], [9.093, 6.538, 16.079], [5.312, 1.57, 19.512], [3.484, 4.035, 13.132], [2.674, 2.51, 15.548], [4.824, 1.698, 16.363], [5.467, 10.098, 17.801], [6.084, 5.057, 9.705], [6.602, 1.72, 10.779], [0.039, 1.464, 19.847], [5.229, 6.526, 15.509], [3.856, 4.546, 15.802], [3.343, 6.42, 14.282], [9.542, 10.054, 14.03]]}, "structure_after_r2SCAN": {"cell_angstrom": [10.5, 10.5, 29.0], "elements": "Si O Si O O O O O O Si O O Si O O O Si O O O Si O O O Si O O O O O Si O Si Si Si Si Si Si O O O O O Si Si O O O Si O O Si O Si Si O O Si O Si O O O O Si O O O O O Si O O Hf O O O O O O O O Hf Hf O Hf O O Hf O O O O O O O O O Hf Hf Hf Hf Hf Hf Hf O Hf O O O O O Hf Hf Hf Hf O O O Hf O O O Hf O O O Hf O O O O O Hf Hf O O O O Hf O Hf O O Ca Tb Tb O O Tb Tb O O O O O Ca Tb O Tb O O O", "tags": "0010100110000100011111110000010100001110001101101101011001100100011011102112212211121121212121122212121112211112112122112222112222121221121212211111111111111111111", "positions_angstrom": [[4.132, 8.754, 5.914], [2.688, 8.373, 5.212], [1.417, 1.464, 14.676], [7.721, 10.191, 6.275], [7.187, 10.228, 10.68], [3.812, 10.216, 6.522], [1.936, 1.716, 6.032], [5.709, 4.848, 13.492], [0.103, 3.267, 17.876], [5.612, 3.394, 6.626], [0.353, 2.418, 8.122], [10.269, 0.332, 6.628], [8.254, 7.881, 8.449], [9.188, 2.677, 10.289], [8.756, 3.938, 7.884], [3.432, 5.638, 8.332], [9.342, 2.672, 8.715], [2.018, 9.93, 10.021], [10.026, 7.543, 14.103], [7.806, 4.806, 10.632], [1.634, 8.576, 10.984], [5.211, 3.528, 11.135], [9.978, 4.29, 12.244], [1.432, 7.169, 10.105], [0.407, 1.832, 6.584], [3.043, 1.366, 8.302], [9.001, 9.326, 8.432], [4.945, 4.82, 6.202], [0.233, 7.231, 5.533], [4.716, 8.544, 14.86], [9.237, 6.753, 5.972], [3.851, 7.697, 9.595], [8.638, 3.799, 6.257], [2.546, 6.866, 8.957], [3.883, 5.871, 6.777], [1.753, 7.31, 6.059], [9.58, 8.71, 13.075], [8.651, 3.773, 11.467], [0.382, 8.784, 11.932], [9.83, 2.774, 5.756], [2.514, 5.866, 5.882], [5.71, 3.415, 8.23], [1.172, 4.789, 14.353], [2.779, 4.844, 14.208], [7.04, 8.724, 6.056], [4.426, 5.945, 11.379], [5.066, 3.534, 17.45], [8.46, 1.379, 8.238], [4.702, 4.531, 12.28], [0.463, 2.35, 13.67], [4.424, 7.41, 6.802], [7.212, 8.697, 11.105], [5.634, 8.903, 5.252], [4.282, 7.552, 11.188], [-0.047, 3.886, 13.759], [9.16, 6.843, 7.595], [8.917, 5.226, 5.544], [3.178, 0.476, 9.643], [7.694, 7.6, 9.914], [3.354, 1.25, 6.733], [6.888, 8.104, 7.577], [8.217, 8.304, 12.295], [7.098, 3.296, 5.96], [4.581, 2.198, 6.222], [8.854, 0.055, 7.388], [9.211, 4.276, 14.716], [4.462, 0.696, 10.452], [1.863, 7.658, 7.679], [5.689, 8.22, 11.489], [2.984, 8.292, 11.888], [3.759, 3.01, 16.309], [8.114, 7.74, 5.309], [8.95, 1.463, 23.415], [6.354, 1.489, 17.464], [7.821, 4.916, 19.788], [6.141, 1.461, 23.465], [8.951, 4.965, 23.413], [7.619, 3.179, 17.897], [1.211, 3.212, 21.654], [3.706, 8.462, 23.416], [5.162, 8.485, 19.48], [7.822, 8.495, 19.7], [1.386, 8.438, 18.019], [10.245, 10.21, 23.042], [6.965, 5.241, 15.922], [3.964, 3.213, 19.367], [3.701, 1.468, 23.411], [2.524, 6.6, 18.002], [7.578, 1.462, 21.942], [5.333, 6.792, 17.55], [3.742, 6.711, 21.456], [2.611, 10.36, 17.873], [8.956, 8.464, 23.416], [-0.132, 8.367, 19.526], [-0.002, 6.546, 17.53], [3.698, 4.965, 23.417], [6.14, 4.961, 23.467], [3.736, 3.219, 21.456], [6.574, 4.982, 18.052], [4.995, 6.712, 23.042], [6.697, 8.507, 17.911], [2.329, 4.963, 21.94], [9.077, 3.141, 19.36], [9.246, 6.721, 19.396], [4.042, 6.788, 19.306], [6.461, 3.212, 21.653], [10.248, 6.712, 23.038], [7.872, 6.62, 17.928], [2.12, 0.126, 14.132], [7.897, 1.472, 19.874], [-0.137, 5.026, 19.682], [8.987, 3.211, 21.459], [1.21, 4.954, 18.26], [1.147, 1.411, 18.051], [7.578, 4.962, 21.942], [4.038, 10.233, 19.322], [8.99, 10.211, 21.458], [0.891, 4.963, 23.464], [7.828, 8.429, 16.124], [9.141, 10.223, 19.385], [0.89, 1.461, 23.469], [6.147, 8.464, 23.468], [6.464, 10.211, 21.65], [4.99, 3.212, 23.04], [7.432, 1.536, 15.708], [5.101, 5.01, 19.515], [6.466, 6.714, 21.656], [4.998, 10.21, 23.04], [1.214, 10.213, 21.654], [3.74, 10.209, 21.459], [2.641, 8.522, 19.728], [8.99, 6.714, 21.456], [2.684, 3.066, 17.639], [2.333, 8.463, 21.942], [2.327, 1.463, 21.943], [2.575, 1.558, 19.78], [2.537, 4.772, 19.784], [1.217, 6.714, 21.648], [7.761, 10.416, 17.864], [10.241, 3.211, 23.042], [-0.046, 10.093, 17.769], [7.582, 8.462, 21.943], [0.897, 8.461, 23.465], [0.515, 1.21, 16.011], [1.854, 8.169, 14.08], [7.207, 3.44, 14.592], [8.998, 10.455, 15.862], [1.943, 8.578, 16.161], [7.695, 2.787, 12.369], [3.688, 10.084, 15.78], [8.915, 6.508, 15.839], [5.116, 1.519, 19.22], [3.275, 4.025, 12.883], [2.598, 2.462, 15.191], [4.742, 1.688, 16.048], [5.291, 10.048, 17.513], [5.965, 5.14, 9.622], [6.495, 1.794, 10.597], [-0.152, 1.414, 19.549], [5.094, 6.528, 15.246], [3.712, 4.521, 15.561], [3.19, 6.375, 14.02], [9.472, 10.116, 13.78]]}, "notes_on_the_results": {"known_limit": "Where our DFT code holds a lanthanide's 4f shell in the core, it uses pslibrary's PAW files with an added f projector. That projector was set by agreement with VASP, so a repeat in VASP isn't wholly independent. "}, "run_times": ["melt and quench of 2 cells with the learned potential PET-MAD, 64 runs (163 atoms): 2,043 to 5,479 s each on 4 vCPUs (AMD EPYC, Intel Xeon).", "r²SCAN relaxation in our DFT code, 127 runs (163 atoms): 131 to 1,026 s each on 16 vCPUs (AMD EPYC, Intel Xeon).", "HSE06 single point in our DFT code, 4 runs (163 atoms): 568 to 912 s each on 16 vCPUs (AMD EPYC, Intel Xeon)."]}